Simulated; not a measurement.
{"formula": "Fe6NiIr", "space_group": "Cmmm", "property": "Bader charges", "method": {"name": "r²SCAN, with Bader's analysis of the density", "program": "our DFT code", "known_error": "In our tests on over 100 crystals, our DFT code's and VASP's mean charges of an element differed by 0.01 e in the median, and by about 0.3 e at most, in perchlorates, where our DFT code's match a calculation with all the electrons."}, "notes": ["Sites are numbered by element in the order of the structure's list, and are given only where an element's atoms differ by 0.05 e or more.", "A Bader charge is not an oxidation state: in a salt it's usually smaller, and in an alloy it also counts how the atoms share the space.", "Our own script averages the atoms' charges, and gives any maximum of the density on a bond between two like atoms of a non-metal or metalloid to those atoms.", "Electrons between the atoms, as in an electride, count as an atom's unless the density has a maximum there.", "The values leave out spin–orbit coupling.", "The remaining notes are on the crystal's structure and ground state.", "r²SCAN puts the magnetic metals Cr, Fe and Co too low in energy beside many of their compounds, so one that has been made can seem unstable, most of all where that element is among its competing phases.", "The magnetic orders were compared without spin–orbit coupling, which is strong on Ir, and can change which is lowest.", "r²SCAN can give a metal moments that are too large, or that the real one lacks, and can choose the wrong order."], "structure": {"cell": {"a": 5.753, "b": 8.255, "c": 4.113}, "sites": [["Fe", "4e", 0.25, 0.25, 0], ["Fe", "4h", 0.2433, 0, 0.5], ["Fe", "4j", 0, 0.2495, 0.5], ["Ni", "2a", 0, 0, 0], ["Ir", "2b", 0.5, 0, 0]], "relaxed_in": "r²SCAN", "starting_structure": "a calculated one from the Alexandria database"}, "values": {"mean_charges_e": {"Fe": 0.26, "Ni": -0.3, "Ir": -1.26}, "charges_of_unlike_sites_e": {"Fe1": 0.34, "Fe2": 0.34, "Fe3": 0.11}, "mean_basin_volumes_Å3": {"Fe": 11.1, "Ni": 12.3, "Ir": 18.5}}, "ground_state": {"method": "r²SCAN", "program": "our DFT code", "energy_above_hull_meV_per_atom": 21, "magnetic_order": "ferromagnetic"}, "run_times": {"this_property": ["Our DFT code, r²SCAN single point with Bader charges (8 atoms, 864 k-points, spin-polarised): 42 s on 16 vCPUs (Intel Xeon)."]}}